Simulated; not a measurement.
{"formula": "LaPdIn5", "space_group": "P4/mmm", "property": "plasma frequency and Fermi velocity", "method": {"name": "r²SCAN", "program": "The DFT code and BoltzTraP2 26.3.1", "known_error": "In our tests on 28 metals, its plasma frequencies missed the measured ones by 13% in the median and were mostly too high, most of all in the magnets Fe and FeSn, at 1.7 and 2.6 times the measured."}, "notes": ["BoltzTraP2 interpolated the bands from 292 irreducible k-points. The sums over the Fermi surface are at 300 K, without spin–orbit coupling. The plasma frequency is Drude's, unscreened. All electrons are taken to have one mean free path λ, which isn't calculated. Correlations that make electrons heavier are left out."], "values": {"plasma_frequency_eV": 5.27, "rms_fermi_velocity_1e5_m_per_s": 7.77, "resistivity_times_mean_free_path_1e-16_ohm_m2": 14.5, "lowest_plasma_frequency_eV": 4.46, "highest_plasma_frequency_eV": 5.64, "resistivity_times_mean_free_path_along_best_axis_1e-16_ohm_m2": 13.0, "resistivity_times_mean_free_path_along_worst_axis_1e-16_ohm_m2": 18.6}, "structure": {"cell": {"a": 4.759, "c": 7.636}, "sites": [["La", "1a", 0, 0, 0], ["Pd", "1b", 0, 0, 0.5], ["In", "1c", 0.5, 0.5, 0], ["In", "4i", 0, 0.5, 0.3044]], "relaxed_in": "r²SCAN", "starting_structure": "a calculated one from the Alexandria database"}, "ground_state": {"method": "r²SCAN", "program": "dft", "energy_above_hull_meV_per_atom": 0, "magnetic_order": "none"}, "notes_on_the_results": {"notes": ["The plasma frequency is 5.64 eV in the ab plane and 4.46 along c, with a root mean square of 5.27. On their own k-mesh, these sums have 0.44 states per eV and atom at the Fermi level.", "The resistivity times λ is 13.0 × 10⁻¹⁶ Ω m² in the ab plane and 18.6 along c, with a harmonic mean of 14.5."]}, "run_times": {"this_property": ["r²SCAN single point with band energies, 2 runs (7 atoms, 256 k-points): 18 s (bands at 50 k-points) and 24 s (bands at 126 k-points) on 4 vCPUs (AMD EPYC).", "r²SCAN single point with band energies, 3 runs (7 atoms, 256 k-points): from 12 s (bands at 292 k-points) to 15 s (bands at 320 k-points) on 16 vCPUs (AMD EPYC), summing to 42 s.", "BoltzTraP2, band interpolation and Boltzmann transport, 3 runs (7 atoms, 4 bands): from 7 s (50 irreducible k-points) to 8 s (292 irreducible k-points) on 4 vCPUs (AMD EPYC), summing to 23 s.", "Together these used 16 vCPU-minutes."]}}